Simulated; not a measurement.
{"molecule": "Si(O)H(OH)", "what": "The cross section and rate for the ionisation of hydrido(hydroxo)oxosilicon by electrons, with its polarisability, in the gas", "formula": "H2O2Si", "ligands": {"OH": "hydroxo"}, "about": "Each species is calculated as one molecule in vacuum, in its lowest form found. Molecules are chosen to fill series, and some have never been made.", "series": ["The ions of SiO(OH)X, in the gas", "The ions of Si(O)HX, in the gas"], "method": {"structure": "The lowest form found of the neutral, a singlet, from starts that the learned potential OrbMol-v2 proposed. It was relaxed in ωB97X-D3(BJ), in PySCF.", "cross_section": "The binary-encounter-Bethe (BEB) model of Kim and Rudd (Phys. Rev. A 50, 3954), a formula with no fitted constant, on the binding and kinetic energies of Hartree–Fock orbitals from PySCF 2.15.1. Those are in def2-TZVP. The level with the largest share (100%) of the orbital that ωB97X-D3(BJ)'s ion lacks is moved to ωB97M-V's vertical ionisation energy, as is any that lies above that, and the others keep Hartree–Fock's energies, which are often too deep. The rates depend strongly on those levels, so they're rougher than the peak. It's the total over all the ions that a collision gives, but leaves out excitation followed by autoionisation. Orbitals of like energies are listed together. Atoms beyond Ne have that basis uncontracted, and SBKJC core potentials, after Huo and Kim (Chem. Phys. Lett. 319, 576). Ionisation from those cores is left out.", "on_G₀W₀'s_levels": "The same sum, on ωB97X-D3(BJ)'s orbitals in that basis, with their binding energies from PySCF's G₀W₀ (density-fitted, by analytic continuation), and with no level moved. Each estimates a band of the photoelectron spectrum, without spin–orbit coupling, though beyond about 20 eV a real band often breaks up into satellites. Levels that DFT puts deeper than 40 eV only keep DFT's energies, and are marked so. A level's make-up is Löwdin's, in the free atoms' orbitals.", "dipole_and_polarisability": "ωB97M-V without its VV10 term, in PySCF, with all electrons in x2c-TZVPPall and diffuse functions. The polarisability is the electronic part alone, from the dipole in small static fields."}, "checks_against_measurements": ["On 13 measured peak cross sections of main-group molecules (etchants, CO2 and halides of Si, Ga, Ge and Sn), BEB on Hartree–Fock's levels is off by a mean of 1.54 Å² (20.6%), and it misses the limits that were set beforehand (20% in values, 50% in their differences, and 85% of those with the right sign). Its mean signed error is -9.8%, and its largest is 3.71 Å². Its differences between related molecules are 38% off, and 10 of the 11 that are clearly not zero have the right sign. On those 13, BEB on G₀W₀'s levels is off by 22.7%, and misses the limits too. On 7 more (alcohols, oxides of nitrogen and C2H2), which are too few to judge, the two are off by 12.5% and 20.6%, or 16.1% and 19.5% with a rough value for SiMe4.", "The rates, and the cross sections away from the peak, aren't checked.", "On 240 measured photoelectron bands up to 20 eV, of 50 small closed-shell molecules with no metal (matched in order), G₀W₀ is off by a mean of 0.24 eV (1.6%) and at most 1.0 eV, which passes the limit of 3% that was set beforehand. On 58 measured first bands of closed shells, many with heavy atoms, G₀W₀ is off by a mean of 0.15 eV (1.3%) and at most 0.5 eV, which passes the limit of 3% that was set beforehand. Radicals' aren't checked.", "On 16 measured polarisabilities (of hydrides, halides, three metallocenes and OsO4), ωB97M-V is off by a mean of 0.31 Å³ (3.6%), which passes the limit of 6% that was set beforehand, as do its trends. It had no case like this one, so this counts as unchecked."], "vertical_ionisation_energy_eV": {"ωB97M-V": 10.98, "PBE0-D3(BJ)": 10.89, "r²SCAN-D4": 10.9, "B2GP-PLYP-D3(BJ)": 11.07, "CCSD(T)": 11.12}, "Hartree–Fock_orbitals_[binding_eV,kinetic_eV,electrons]": [[12.3, 52.6, 4, "moved to the ionisation energy"], [14.0, 53.1, 2], [15.8, 54.7, 2], [16.4, 32.6, 2], [17.3, 52.8, 2], [21.5, 43.3, 2], [33.8, 72.3, 2], [38.0, 71.0, 2], [559.4, 794.5, 4]], "BEB_cross_section_Å²": {"12 eV": 0.157, "15 eV": 0.671, "20 eV": 1.88, "30 eV": 3.88, "50 eV": 5.71, "70 eV": 6.27, "100 eV": 6.3, "200 eV": 5.25, "500 eV": 3.2, "1000 eV": 1.97}, "its_peak": {"eV": 85, "Å²": 6.35}, "BEB_rate_coefficient_for_Maxwellian_electrons_m³_per_s": {"kT = 2 eV": {"value": 1e-16, "with_the_methods'_highest_and_lowest_ionisation_energies": [9.3e-17, 1.1e-16]}, "kT = 3 eV": {"value": 9.3e-16, "with_the_methods'_highest_and_lowest_ionisation_energies": [8.9e-16, 9.6e-16]}, "kT = 5 eV": {"value": 6.8e-15, "with_the_methods'_highest_and_lowest_ionisation_energies": [6.5e-15, 6.9e-15]}, "kT = 10 eV": {"value": 3.8e-14, "with_the_methods'_highest_and_lowest_ionisation_energies": [3.8e-14, 3.9e-14]}}, "on_G₀W₀'s_levels": {"G₀W₀_levels_[binding_eV,kinetic_eV,electrons,make-up]": [[11.2, 56.1, 2, "89% O 2p"], [11.6, 52.6, 2, "86% O 2p"], [12.7, 57.4, 2, "80% O 2p"], [14.5, 53.7, 2, "87% O 2p"], [15.4, 44.5, 2, "63% O 2p"], [15.9, 40.3, 2, "41% O 2p, 27% H 1s"], [20.2, 42.9, 2, "62% O 2p"], [28.7, 72.9, 2, "76% O 2s"], [33.0, 71.3, 2, "72% O 2s"], [523.0, 793.9, 4, "100% O 1s", "DFT's"]], "BEB_cross_section_Å²": {"12 eV": 0.0831, "15 eV": 0.651, "20 eV": 2.04, "30 eV": 4.17, "50 eV": 6.12, "70 eV": 6.7, "100 eV": 6.72, "200 eV": 5.58, "500 eV": 3.39, "1000 eV": 2.08}, "its_peak": {"eV": 84, "Å²": 6.78}, "BEB_rate_coefficient_for_Maxwellian_electrons_m³_per_s": {"kT = 2 eV": 9.2e-17, "kT = 3 eV": 9.3e-16, "kT = 5 eV": 7.1e-15, "kT = 10 eV": 4.1e-14}, "agreement": "Its first level, at 11.21 eV, is 2% above ωB97M-V's vertical ionisation energy. Its peak is 7% above that on Hartree–Fock's levels, and its rate at kT = 3 eV is within 1% of theirs."}, "in_ωB97M-V": {"dipole_moment_D": 3.14, "mean_polarisability_Å³": 4.79}, "atoms_in_ωB97X-D3(BJ)_Å": "Si 0.000 0.000 0.000; O 1.162 0.772 -0.582; H -1.208 -0.447 -0.706; O -0.185 -0.511 1.526; H 0.521 -0.305 2.148", "run_times": ["ωB97X-D3(BJ) relaxations of a neutral species, with its vibrations, and its single points in four functionals and with spin–orbit coupling, and its ions at that structure, its Hartree–Fock orbitals and its dipole in small fields, in PySCF (5 atoms): 124 s on 4 vCPUs (AMD EPYC).", "ωB97X-D3(BJ) single points of a neutral and its cation, with the neutral's Hartree–Fock orbitals and G0W0 levels, in PySCF (5 atoms): 19 s on 4 vCPUs (Intel Xeon)."]}